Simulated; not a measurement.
{"step": "SiICH2CHCH2* → CH2CHCH2* + SiI*", "face": "MnP-type RhSi(011)", "about": "Part of a network of reactions for the thermal atomic layer deposition of RhSi on itself. The slab was cut from the crystal at rev-vdW-DF2's lattice (a = 5.570, b = 3.107, c = 6.393 Å), and is 7.0 Å thick, with its lowest 50% of atoms held and Si outermost. In rev-vdW-DF2 it had the lowest surface energy of 38 endings of 9 low-index faces that aren't polar, each in its smallest cell, at chemical potentials midway between those of the film's equilibria with its two neighbouring solids. In rev-vdW-DF2's tests of this slab with Cl, CO and an adatom, a finer k-mesh than the energies' moved an energy of adsorption by up to 0.02 eV (1.2%), and more held layers by 0.05 eV (3.8%), where the percentages are of those energies' mean size. The film is taken to be this form of the crystal, though it may grow in another, or be amorphous.", "method": "Plane-wave PAW DFT in our DFT code. rev-vdW-DF2 made the structures and vibrations, from starts that learned potentials proposed, and r²SCAN+rVV10, optB88-vdW and RPBE are single points on those structures. optB88-vdW is close kin to rev-vdW-DF2, so their agreement shows little, and RPBE has no dispersion, so it binds large fragments too weakly. A star marks what is adsorbed. Each fragment is alone in its cell on a clean face, where a film that grows is crowded and rough. Energies are electronic, with no zero-point energy unless they say so. The slab is Rh48Si48, with its lowest 48 atoms held, in a cell of 1.58 nm² by 25 Å, with a dipole correction. Its k-mesh is 2×2 shifted for structures and 2×2 shifted for energies, which are extrapolated from a Gaussian smearing of 0.2 eV. Each energy had a search for lower electronic states. rev-vdW-DF2's also tested for a magnet, and the other methods have spin only where it found one. Wavenumbers are with the slab held still, so by the reduced mass the stretch of a bond to one of its atoms is too low, by up to about half where that atom is much the lighter. Reactants and products are each at their lowest found, and apart, from runs that aren't among those timed here. Atoms count as bonded within 1.22 times the sum of their covalent radii plus 0.1 Å, and hollows of different stacking aren't told apart.", "search": "The learned potential PET-MAD began 18 scans and 40 guesses with the bonds half made, and refined the lowest, which it also tried at 24 other places. Another learned potential climbed from 32 copies of the lowest tops. DFT tried 3 of the lowest paths, and a lower one may exist. Moves between sites and conformers are taken to be faster than the step. One calculator jumped between all these structures, which is the likely cause of any warning on its trajectory's energy.", "known_errors": ["Against 15 barriers of small molecules on Ru, Rh, Ir and NiAl, derived from measurements (three are those of functionals that match molecular beams, one of them RPBE), the mean absolute error was 0.41 eV (46% of the mean size) in rev-vdW-DF2, 0.50 (55%) in r²SCAN+rVV10, 0.35 (39%) in optB88-vdW and 0.16 (18%) in RPBE. On average rev-vdW-DF2 put the 7 from the gas 0.56 eV (77%) too low, the 5 splittings on the surface 0.29 eV (31%) too low and the 3 recombinations 0.28 eV (22%) too high. In rev-vdW-DF2, 29 differences between them of over 0.2 eV (0.87 on average) were 58% off, and 86% had the right sign. So rev-vdW-DF2 missed our pass mark (0.2 eV and 25%, with differences under 50% off and 85% right in sign). RPBE met it. Trends between faces are barely tested. No measured case had a halogen, a precursor or a large ligand, or was on Mo or a silicide.", "A random 162 steps were searched again on PET-MAD alone, about three times as hard and from another seed. In rev-vdW-DF2 its top was over 0.1 eV lower (about 14% of a typical barrier) in 24, and that much higher in 11. Only 10 of the lower ones were converged saddles that lead to the products, and those were at most 0.5 eV lower.", "As a test of the program alone, VASP made r²SCAN+rVV10 single points on the same structures for 1099 steps of smaller fragments without spin. Its barriers differed from our DFT code's by a mean 0.004 eV (0.6% of their mean size), and by at most 0.03."], "outcome": "The top is a saddle that was converged on DFT's forces, with a negative curvature along its mode. DFT relaxations from its two sides gave the structures before and after it. Those could stop at 0.05 eV/Å, so either may be a shelf and no true minimum.", "reaction_energy_eV": {"rev-vdW-DF2": 0.3, "r²SCAN+rVV10": 0.33, "optB88-vdW": 0.28, "RPBE": -0.07, "range": "0.40 eV, 163% of their mean size (0.05 eV without RPBE)", "signs": "differ, but only by RPBE's"}, "in_rev-vdW-DF2": {"apart": {"SiICH2CHCH2*": "C to 1 Si (×2); Si to 2 Rh; I to 1 Si", "CH2CHCH2*": "C to 1 Si (×2)", "SiI*": "Si to 3 Rh and 2 Si"}, "along_the_path": {"before": {"eV_against_the_top_on_the_structures_mesh": -0.07, "parting_C6–Si9_Å": 2.03, "bonded": "C to 1 Si; Si to 2 Rh and 2 Si; I to 1 Rh"}, "top": {"eV_against_the_top_on_the_structures_mesh": 0.0, "parting_C6–Si9_Å": 2.5, "bonded": "C to 1 Si; Si to 2 Rh and 2 Si; I to 1 Rh"}, "after": {"eV_against_the_top_on_the_structures_mesh": -0.65, "parting_C6–Si9_Å": 6.89, "bonded": "C to 1 Si (×2); Si to 3 Rh and 2 Si"}}, "at_the_top": {"bonds_to_the_slab_Å": {"C1–Si(s)": [1.98], "Si9–Si(s)": [2.42, 2.69], "Si9–Rh(s)": [2.45, 2.45], "I10–Rh(s)": [3.14]}, "own_bonds_Å": {"C1–C4": 1.47, "C4–C6": 1.37, "Si9–I10": 2.68}, "bader_charge_e": -0.26, "bader_charges_e": {"C1": -0.55, "C4": -0.01, "C6": -0.16, "Si9": 0.61, "I10": -0.35}, "work_function_eV": {"clean": 4.84, "with_it": 4.63}, "d_band_centre_of_the_bonded_atoms_when_clean_eV": -2.07, "largest_move_of_a_slab_atom_Å": 0.25, "wavenumbers_cm-1": "94i 26 37 67 81 124 135 167 227 269 302 369 481 711 741 851 923 979 1009 1020 1180 1266 1368 1415 1532 2944 3011 3024 3029 3113", "structure_Å": "C1 0.00 0.00 2.21; H2 -0.86 -0.61 2.52; H3 -0.12 1.04 2.55; C4 1.27 -0.61 2.61; H5 1.36 -1.69 2.44; C6 2.38 0.05 3.07; H7 2.31 1.10 3.39; H8 3.23 -0.51 3.44; Si9 3.71 0.80 1.09; I10 5.71 1.69 2.63; Si(s) -0.11 0.00 0.24; Si(s) 4.13 1.52 -1.48; Rh(s) 4.74 -0.68 -0.58; Rh(s) 2.11 0.21 -0.68; Si(s) 2.38 2.59 0.17; Rh(s) 6.35 1.84 -0.44"}}, "run_times": ["a search for a fragment's poses with the learned potential PET-MAD (106 atoms): 981 s on 16 vCPUs (Intel Xeon).", "a search for a step's saddles with the learned potential PET-MAD (106 atoms): 1,329 s on 16 vCPUs (AMD EPYC).", "rev-vdW-DF2 search for a saddle and its ends in our DFT code, with the learned potential PET-MAD choosing the steps, 2 runs (106 atoms): 591 to 4,958 s each on 16 vCPUs (AMD EPYC).", "rev-vdW-DF2 relaxation of a slab in our DFT code (96 atoms): 34 s on 16 vCPUs (AMD EPYC).", "rev-vdW-DF2 single point on a slab in our DFT code, with a search for lower electronic states, 3 runs (96 to 106 atoms): 30 to 479 s each on 16 vCPUs (AMD EPYC).", "r²SCAN+rVV10 single point on a slab in our DFT code, with a search for lower electronic states, 2 runs (96 to 106 atoms): 138 to 242 s each on 16 vCPUs (AMD EPYC, Intel Xeon).", "optB88-vdW single point on a slab in our DFT code, with a search for lower electronic states, 2 runs (96 to 106 atoms): 26 to 48 s each on 16 vCPUs (AMD EPYC).", "RPBE single point on a slab in our DFT code, with a search for lower electronic states, 2 runs (96 to 106 atoms): 19 to 73 s each on 16 vCPUs (AMD EPYC, Intel Xeon).", "searches for saddles and their ends with a learned potential, and not DFT (106 atoms): 32 s on one shared H100.", "rev-vdW-DF2 force constants of an adsorbate by finite differences in our DFT code, 2 runs (106 atoms): 556 to 586 s each on 16 vCPUs (AMD EPYC)."]}